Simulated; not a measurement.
{"formula": "Ni6PdCu5", "space_group": "Immm", "property": "Bader charges", "method": {"name": "r²SCAN, with Bader's analysis of the density", "program": "our DFT code", "known_error": "In our tests on over 100 crystals, our DFT code's and VASP's mean charges of an element differed by 0.01 e in the median, and by about 0.3 e at most, in perchlorates, where our DFT code's match a calculation with all the electrons."}, "notes": ["Sites are numbered by element in the order of the structure's list, and are given only where an element's atoms differ by 0.05 e or more.", "A Bader charge is not an oxidation state: in a salt it's usually smaller, and in an alloy it also counts how the atoms share the space.", "Our own script averages the atoms' charges, and gives any maximum of the density on a bond between two like atoms of a non-metal or metalloid to those atoms.", "Electrons between the atoms, as in an electride, count as an atom's unless the density has a maximum there.", "The remaining notes are on the crystal's structure and ground state.", "r²SCAN can give a metal moments that are too large, or that the real one lacks, and can choose the wrong order."], "structure": {"cell": {"a": 3.528, "b": 7.181, "c": 10.652}, "sites": [["Ni", "4g", 0, 0.2562, 0], ["Ni", "8l", 0, 0.2474, 0.3314], ["Pd", "2b", 0, 0.5, 0.5], ["Cu", "2c", 0.5, 0.5, 0], ["Cu", "4i", 0, 0, 0.1713], ["Cu", "4j", 0.5, 0, 0.3335]], "relaxed_in": "r²SCAN", "starting_structure": "a calculated one from the Alexandria database"}, "values": {"mean_charges_e": {"Ni": 0.01, "Pd": -0.36, "Cu": 0.06}, "charges_of_unlike_sites_e": {"Cu1": 0.03, "Cu2": 0.08, "Cu3": 0.04}, "mean_basin_volumes_Å3": {"Ni": 11.0, "Pd": 14.6, "Cu": 10.8}}, "ground_state": {"method": "r²SCAN", "program": "our DFT code", "energy_above_hull_meV_per_atom": 104, "magnetic_order": "ferromagnetic"}, "run_times": {"this_property": ["Our DFT code, r²SCAN single point with Bader charges (12 atoms, 768 k-points, spin-polarised): 1.7 min on 16 vCPUs (Intel Xeon)."]}}